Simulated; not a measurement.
{"formula": "LiAl2SbO6", "space_group": "R3", "property": "band gap", "method": {"name": "HSE06, without phonons or spin–orbit coupling, but for the values that name the coupling", "program": "dft", "known_error": "In our tests on crystals other than halides to which it gave 4 to 6 eV, HSE06 missed 14 measured band gaps by 0.4 eV on average, nearly always too narrow, and 28 edges of absorption by as much, either way."}, "notes": ["HSE06's band edges were sought on its k-mesh, at points where the ground state's bands lie at or near their edges, and where its own levels pointed to a narrower gap. So a place that symmetry doesn't fix is usually taken from those bands, and is only rough.", "The change that spin–orbit coupling makes to the gap is from HSE06 made self-consistent with it.", "Coordinates of k are in the reciprocal axes of the conventional cell."], "values": {"band_gap_eV": 5.11, "gap_type": "indirect", "valence_top_at": "near k = (0.17, 0.11, 0.07)", "conduction_bottom_at": "Γ", "least_direct_gap_eV": 5.17, "least_direct_gap_at": "Γ", "band_gap_with_spin_orbit_eV": 5.11, "least_direct_gap_with_spin_orbit_eV": 5.16}, "structure": {"cell": {"a": 4.957, "c": 13.417}, "sites": [["Li", "3a", 0, 0, 0], ["Al", "3a", 0, 0, 0.217], ["Al", "3a", 0, 0, 0.7165], ["Sb", "3a", 0, 0, 0.5143], ["O", "9b", 0.0316, 0.3443, 0.7867], ["O", "9b", 0.058, 0.7057, 0.2829]], "relaxed_in": "r²SCAN", "starting_structure": "a calculated one from the Alexandria database"}, "ground_state": {"method": "r²SCAN", "program": "dft", "energy_above_hull_meV_per_atom": 71, "band_gap_eV": 4.03, "band_gap_with_spin_orbit_eV": 4.03, "magnetic_order": "none"}, "run_times": {"this_property": ["HSE06 single point with band energies, 2 runs (10 atoms, bands at 1 k-point): 4 s (50 k-points) and 5 s (4×4×4 k-mesh) on 16 vCPUs (AMD EPYC).", "HSE06+SOC single point with band energies (10 atoms, 50 k-points, bands at 1 k-point): 18 s on 16 vCPUs (AMD EPYC).", "Together these used 7.2 vCPU-minutes."]}}